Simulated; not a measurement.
{"subject": "Diffusion of one Cu adatom on Cu(111) with Bi in a quarter of its top layer", "series": ["Adatoms on Cu(111) with Bi in a quarter of its top layer, in which the adatom changes", "Cu adatoms on Cu(111), with a solute in a quarter of its top layer, in which the solute changes"], "substrate": "The cell has Bi₄Cu₆₀ and one adatom, in 10.07 × 10.07 Å at 60°, and is 21.7 Å high. It was cut from the fcc crystal (a = 3.561 Å in r²SCAN+rVV10), with close-packed rows along x, and its lowest 32 atoms are held. The added element's arrangement is a chosen model, p(2×2), and wasn't compared with others, such as mixed, clustered or misfitted ones. The clean slab was relaxed in each semilocal method, also from one random shake, which found nothing lower by over 0.02 eV. No other reconstruction was tried, whatever the real face does.", "method": {"r²SCAN+rVV10": "Plane-wave PAW in the DFT code, with a cutoff of 450 eV (the middle of a smooth one), 3 × 3 k-points centred on Γ, Gaussian smearing of 0.15 eV extrapolated to zero, and a dipole correction. Sites and saddles were run without spin, unless a test of each found a lower magnetic state. Each site and saddle is converged to 0.03 eV/Å on DFT's own forces, and each saddle's DFT curvature along its path is negative or nearly zero, unless a doubt says otherwise. Forces had an SCF tolerance of 1e-6 eV an atom, which is looser than the default. Each energy had the default, and the program's search for lower electronic states.", "PBEsol": "Converged in the same way at its own lattice constant (+0.1%), with a cutoff of 420 eV. Its points began at r²SCAN+rVV10's, and it had no search of its own for other sites or paths.", "RPBE": "Converged in the same way at its own lattice constant (+3.2%), with a cutoff of 420 eV. Its points began at r²SCAN+rVV10's, and it had no search of its own for other sites or paths.", "search": "The learned potential PET-MAD-S v1.6.0, corrected to this case's 24 r²SCAN+rVV10 points, proposed the structures. From 10 unlike places it found 2 sites and traced 1 path between sites, and 5 exchanges with one surface atom, of which DFT followed the lowest if it came within about 0.6 eV of the hops. Every energy here is DFT's, but which sites a saddle joins, and the stability of each point in other directions, rest on that corrected potential.", "left_out": "The energies have no zero-point or thermal part, and no spin–orbit coupling. The cell is neutral, and the surface has no defects but those named."}, "known_errors": ["No measurement on a strained, capped, alloyed or partly covered metal was compared. Against 87 measured barriers on flat faces, mostly of metals, r²SCAN+rVV10's median error is 26% (0.08 eV), more often too high than too low, which misses our mark of 20%. Between cases that share an adatom or a substrate and differ by over 0.1 eV, it has the right order in 169 of 186 pairs, with a mean error of 47% of the mean difference. The measurements have errors too, and those of different laboratories sometimes differ severalfold. On the 67 that all three have, the median errors are 25% in r²SCAN+rVV10, 26% in PBEsol and 19% in RPBE.", "Against 26 measured adsorption energies of metal atoms, nearly all on metals, r²SCAN+rVV10's median error is 26% (0.53 eV; always guessing the measured median gives 15%), and it binds too strongly in 21. That misses our mark of 10%.", "A harder search from other starts, begun on another potential, was made for 24 random cases of this sort. It changed none of 31 barriers by over 0.03 eV, and 2 more had a value in only one of the searches. Rearranged structures are only met by chance, and it met one over 0.1 eV below the usual search's lowest in 1 of those cases. In one its lowest site was 1.6 eV (20%) higher.", "In 15 random cases on flat metals, two more layers with a finer k-mesh and more vacuum changed barriers by a mean of 0.01 eV (2% of their mean size) and at most 0.03 eV, and adsorption energies by a mean of 0.04 eV (1% or less of their mean size) and at most 0.14 eV. In 1 case the larger cell gave no barrier. In one more the two cells' lowest sites were unlike structures, 2.8 eV apart.", "In 11 random cases on flat metals, a wider cell changed barriers by a mean of 0.01 eV (3% of their mean size) and at most 0.07 eV, and adsorption energies by a mean of 0.04 eV (1% of their mean size) and at most 0.11 eV. In one more the two cells' lowest sites were unlike structures, 1.1 eV apart."], "meanings": "An adsorption energy is from the clean slab and the free atom, and is negative where the atom binds. A barrier for hopping is the highest saddle on the lowest route that was found from the adatom's lowest site to a copy of it, less that site's energy. A structure counts as rearranged, and not as a site, if an atom of the slab has left its place, or if the adatom lies over 2 Å below where it would touch the slab from above (by covalent radii). In an exchange the adatom takes a surface atom's place, and that atom becomes the adatom. Its barrier also counts from the lowest site.", "energies_eV": {"barrier for hopping, in the easiest direction": {"r²SCAN+rVV10": 0.406, "PBEsol": 0.44, "RPBE": 0.349}, "barrier for exchange with a surface atom": {"r²SCAN+rVV10": 0.705, "PBEsol": 0.769, "RPBE": 0.605}, "adsorption energy": {"r²SCAN+rVV10": -2.964, "PBEsol": -2.942, "RPBE": -2.105}}, "agreement_between_methods": ["The barrier for hopping spans 0.091 eV among these 3 methods, or 23% of their mean size.", "The adsorption energy spans 0.859 eV among these 3 methods, or 32% of their mean size.", "Of the easiest hop and exchange, the easiest hop is lower in r²SCAN+rVV10, PBEsol and RPBE.", "They agree on the sign of each energy that more than one of them gives."], "rates_per_second": {"about": "At 25, 100, 250 and 400 °C, for crossing one copy of that saddle from the site that its barrier counts from, by transition-state theory with no tunnelling or recrossing. Every method takes r²SCAN+rVV10's prefactors, which treat the adatom alone, on a held slab, as a quantum harmonic oscillator. The prefactors haven't been checked against measurements, and an error of 0.1 eV in a barrier changes a rate 49-fold at 25 °C and 5.6-fold at 400 °C.", "hopping, in the easiest direction": {"prefactor": "2.2e12, 2.2e12, 2.2e12, 2.2e12 (from vibrations of 3.0, 3.0 and 5.4 THz at the site, and 4.0 and 5.4 THz across the saddle)", "r²SCAN+rVV10": "3.0e5, 7.2e6, 2.7e8, 2.0e9", "PBEsol": "8.0e4, 2.5e6, 1.3e8, 1.1e9", "RPBE": "2.8e6, 4.2e7, 9.5e8, 5.4e9", "fastest_over_slowest": "35, 17, 7.5, 4.8"}, "exchange with a surface atom": {"prefactor": "2.2e12, 2.2e12, 2.2e12, 2.2e12 (assumed to be that for hopping in the easiest direction, so these rates may be tenfold off or more)", "r²SCAN+rVV10": "2.7e0, 6.6e2, 3.5e5, 1.2e7", "PBEsol": "2.2e-1, 9.0e1, 8.6e4, 3.8e6", "RPBE": "1.3e2, 1.5e4, 3.3e6, 6.5e7", "fastest_over_slowest": "5.9e2, 1.6e2, 38, 17"}}, "routes_in_r²SCAN+rVV10": {"barrier for hopping, in the easiest direction": "Routes of this height span the whole plane. On the corrected potential one of them has 2 moves, of 2.9 and 2.9 Å, and advances by (-2.5, 4.4) Å.", "barrier for exchange with a surface atom": "On the corrected potential the Bi atom that is pushed out ends 3.7 Å from where the adatom was."}, "sites_and_saddles_in_r²SCAN+rVV10": {"lowest site": {"place": "an hcp hollow (above an atom of the second layer)", "nearest_neighbours_A": "3 Cu at 2.39, 1 Bi at 2.95, 2 Bi at 2.96", "height_over_the_clean_slab's_outermost_atom_A": 0.81, "most_displaced_atom_of_the_slab": "Bi, by 0.18 Å", "adatom's_Bader_charge_e": 0.03, "adatom's_Hirshfeld_moment_muB": 0.0, "change_in_the_work_function_eV": -0.05, "atoms_around_the_adatom_A": "Cu 0.00 0.00 0.00; Cu 1.29 0.74 -1.87; Cu -1.29 0.74 -1.87; Cu 0.00 -1.49 -1.87; Bi 0.00 2.89 -0.63; Bi 2.50 -1.44 -0.63; Bi -2.50 -1.44 -0.63; Cu 0.00 0.00 -3.88"}, "saddle of the hop": {"energy_over_the_lowest_site_eV": 0.406, "place": "the site atop an atom", "nearest_neighbours_A": "1 Cu at 2.25, 2 Bi at 2.67", "height_over_the_clean_slab's_outermost_atom_A": 1.02, "most_displaced_atom_of_the_slab": "Bi, by 0.33 Å", "adatom's_Bader_charge_e": 0.07, "adatom's_Hirshfeld_moment_muB": 0.0, "change_in_the_work_function_eV": 0.0, "adatom's_rough_share_of_the_motion_along_the_path": 0.95, "atoms_around_the_adatom_A": "Cu 0.00 0.00 0.00; Cu 0.01 0.01 -2.25; Bi -1.27 -2.24 -0.69; Bi 1.30 2.23 -0.70; Cu -2.44 -0.06 -1.99; Cu -1.16 2.16 -2.00; Cu 1.20 -2.15 -2.00; Cu 2.47 0.05 -2.00"}, "saddle of the exchange": {"energy_over_the_lowest_site_eV": 0.705, "nearest_neighbours_A": "1 Cu at 2.27, 1 Cu at 2.41, 1 Bi at 2.48, 1 Cu at 2.56", "height_over_the_clean_slab's_outermost_atom_A": 0.45, "most_displaced_atom_of_the_slab": "Bi, by 1.56 Å, with its neighbours 1 Cu at 2.48, 1 Cu at 2.57, 1 Cu at 2.73, 1 Cu at 2.88 Å", "adatom's_Bader_charge_e": -0.04, "adatom's_Hirshfeld_moment_muB": 0.0, "change_in_the_work_function_eV": 0.18, "adatom's_rough_share_of_the_motion_along_the_path": 0.62, "atoms_around_the_adatom_A": "Cu 0.00 0.00 0.00; Cu -0.59 1.42 -1.66; Cu -1.68 -0.87 -1.49; Bi 1.55 -1.86 0.54; Cu 1.88 1.09 -1.37; Cu -0.34 -2.95 -1.36; Cu -3.02 1.26 -1.45; Cu 0.77 0.51 -3.50; Cu 3.23 -0.97 -1.42; Bi -1.71 3.38 -0.26; Cu 0.75 3.45 -1.47; Cu -0.45 -1.64 -3.48; Cu -1.74 0.53 -3.55; Cu 2.12 -3.22 -1.57"}, "end of the exchange": {"nearest_neighbours_A": "1 Cu at 2.43, 2 Cu at 2.44, 2 Cu at 2.47, 2 Cu at 2.49, 1 Bi at 2.53, 2 Cu at 2.60", "height_over_the_clean_slab's_outermost_atom_A": -1.08, "most_displaced_atom_of_the_slab": "Bi, by 1.64 Å, with its neighbours 1 Cu at 2.53, 2 Cu at 2.66 Å", "adatom's_Bader_charge_e": -0.11, "adatom's_Hirshfeld_moment_muB": 0.0, "change_in_the_work_function_eV": 0.16, "atoms_around_the_adatom_A": "Cu 0.00 0.00 0.00; Cu 0.00 1.39 -2.00; Cu 1.24 2.10 0.05; Cu -1.25 2.10 0.05; Cu 2.46 -0.08 0.12; Cu -2.46 -0.08 0.12; Cu 1.27 -0.81 -1.98; Cu -1.27 -0.81 -1.98; Bi -0.01 -1.29 2.18; Cu 1.28 -2.26 0.06; Cu -1.28 -2.26 0.05; Cu 2.51 1.37 -1.97; Cu -2.52 1.37 -1.97; Cu 0.00 -2.97 -1.98"}, "other site 1": {"energy_over_the_lowest_site_eV": 0.01, "place": "an fcc hollow (above no atom of the second layer)", "nearest_neighbours_A": "2 Cu at 2.38, 1 Cu at 2.39, 3 Bi at 2.97", "height_over_the_clean_slab's_outermost_atom_A": 0.81, "most_displaced_atom_of_the_slab": "Bi, by 0.18 Å", "adatom's_Bader_charge_e": 0.03, "adatom's_Hirshfeld_moment_muB": 0.0, "change_in_the_work_function_eV": -0.06, "atoms_around_the_adatom_A": "Cu 0.00 0.00 0.00; Cu -1.28 -0.74 -1.87; Cu 1.28 -0.74 -1.87; Cu 0.00 1.48 -1.87; Bi 0.00 -2.90 -0.63; Bi -2.51 1.45 -0.63; Bi 2.51 1.45 -0.63; Cu 0.00 -1.47 -3.84; Cu -1.27 0.74 -3.84; Cu 1.27 0.74 -3.84"}}, "clean_surface": {"work_function_eV": {"r²SCAN+rVV10": 4.06, "PBEsol": 3.99, "RPBE": 3.81}}, "free_atom": {"moment_muB": {"r²SCAN+rVV10": 1.0, "PBEsol": 1.0, "RPBE": 1.0}}, "run_times": ["r²SCAN+rVV10 relaxation of a bulk metal in the DFT code (1 atoms): 8 s on 8 vCPUs (AMD EPYC).", "r²SCAN+rVV10 relaxation of a clean slab (64 atoms): 312 s on 16 vCPUs (AMD EPYC).", "search for sites and paths on the learned potential PET-MAD-S v1.6.0 (65 atoms): 385 s on 8 vCPUs (AMD EPYC).", "r²SCAN+rVV10 single points that steer the search in the DFT code, 5 runs (65 atoms): 33 to 185 s each on 16 vCPUs (AMD EPYC).", "search for sites and paths on the learned potential PET-MAD-S v1.6.0, corrected to the DFT points so far, 4 runs (65 atoms): 248 to 500 s each on 8 vCPUs (AMD EPYC).", "r²SCAN+rVV10 points that settle a minimum, and its search for lower states, in the DFT code, 4 runs (65 atoms): 314 to 844 s each on 16 vCPUs (AMD EPYC, Intel Xeon).", "r²SCAN+rVV10 points that settle a saddle, and its search for lower states, in the DFT code, 2 runs (65 atoms): 513 to 565 s each on 16 vCPUs (AMD EPYC).", "r²SCAN+rVV10 single point of a clean slab, with the search for lower states, in the DFT code (64 atoms): 380 s on 16 vCPUs (AMD EPYC).", "r²SCAN+rVV10 states of a free atom in the DFT code (1 atoms): 31 s on 8 vCPUs (AMD EPYC).", "r²SCAN+rVV10 single points for the adatom's vibrations in the DFT code, 2 runs (65 atoms): 244 to 280 s each on 16 vCPUs (AMD EPYC).", "PBEsol relaxation of a bulk metal in the DFT code (1 atoms): 7 s on 8 vCPUs (AMD EPYC).", "PBEsol relaxation of a clean slab, 2 runs (64 atoms): 27 to 237 s each on 16 vCPUs (AMD EPYC).", "PBEsol single point of a clean slab, with the search for lower states, in the DFT code (64 atoms): 233 s on 16 vCPUs (AMD EPYC).", "PBEsol states of a free atom in the DFT code (1 atoms): 11 s on 8 vCPUs (AMD EPYC).", "PBEsol points that settle a minimum, and its search for lower states, in the DFT code, 2 runs (65 atoms): 240 to 242 s each on 16 vCPUs (AMD EPYC).", "PBEsol points that settle a saddle, and its search for lower states, in the DFT code, 2 runs (65 atoms): 250 to 329 s each on 16 vCPUs (AMD EPYC).", "RPBE relaxation of a bulk metal in the DFT code (1 atoms): 6 s on 8 vCPUs (AMD EPYC).", "RPBE relaxation of a clean slab, 2 runs (64 atoms): 33 to 315 s each on 16 vCPUs (AMD EPYC).", "RPBE single point of a clean slab, with the search for lower states, in the DFT code (64 atoms): 286 s on 16 vCPUs (AMD EPYC).", "RPBE states of a free atom in the DFT code (1 atoms): 11 s on 8 vCPUs (AMD EPYC).", "RPBE points that settle a minimum, and its search for lower states, in the DFT code, 2 runs (65 atoms): 229 to 288 s each on 16 vCPUs (AMD EPYC).", "RPBE points that settle a saddle, and its search for lower states, in the DFT code, 2 runs (65 atoms): 281 to 350 s each on 16 vCPUs (AMD EPYC)."]}